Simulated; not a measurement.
{"material": "amorphous SiO₂/largely crystalline HfO₂ with an oxide layer of 50% Ge and 50% Nb", "family": "dipole layers between amorphous silica and largely crystalline hafnia", "design": {"dopant": "Nb", "codopant": "Ge", "share": 50}, "added_cations_1e14_per_cm2": {"Ge": 3.63, "Nb": 3.63}, "method": "Learned potentials made this structure. NEP89 quenched the two films, and PET-MAD relaxed them, and then, with every mass set to 25 u, melted the middle of the stack at 5000 K, held it at 3200 K for 4.5 ps, cooled it to 1400 K in 9 ps and then to 100 K, and relaxed it. r²SCAN at 500 eV (PAW, Γ point, dipole correction) then relaxed it for up to 12 steps, towards 0.12 eV/Å. Atoms tagged 0 stayed where the potentials put them, and those tagged 2 moved as one body. The undoped stacks' and crystalline oxides' values were calculated beforehand in the DFT code, with the same PAW files. A threshold shift is the vacuum step of a blank, which is the same stack with a layer of HfO₂, less this stack's.", "check_against_measurements": "This method missed its check: for six elements, differences between mean shifts were 0.32 V off, where 0.25 was allowed and predicting no change gives 0.44. That supports a large change's direction, and not its size. The other quantities are unchecked. No measured shift was compared for Ge. No measured shift was compared for Nb.", "limits": "There is no silicon channel, gate metal or fixed charge, and the layer was put at the interface by hand. The potentials have no explicit long-range electrostatics. PET-MAD's energies favour large dipoles more than r²SCAN's do, so it probably exaggerates differences between layers. The slab's free faces can set its gap. The melt's height is fixed by an assumed volume for each oxide, which the added thickness mostly repeats.", "note": "This is one small glass. Its step scatters from glass to glass by 0.6 to 1.2 V, depending on the layer, so only the mean of many is a prediction. A state's shares are as the DFT code divides it among the atoms, and another division would give other shares.", "zero_of_the_shifts": "The blank only adds HfO₂ to HfO₂, which should shift nothing, yet its vacuum step lies 0.26 ± 0.05 V from that of the stack with no layer, for an unknown cause. So the zero of these shifts is unsure by about that much, and those from the blank were mostly more negative than the measured ones. This layer's mean shift is negative from the blank and positive from the stack with no layer, so the calculation doesn't show which way it moves a threshold.", "threshold_shift_of_all_cells_V": {"mean": -0.135, "standard_error": 0.064, "cells": 125, "mean_from_the_stack_with_no_layer": 0.124}, "r2SCAN": {"vacuum_step_hafnia_less_silica_eV": -1.571, "slab_gap_eV": 3.139, "highest_filled_state_shares": {"O": 0.94, "Si": 0.0, "Hf": 0.06, "Nb": 0.0, "Ge": 0.0}, "lowest_empty_state_shares": {"O": 0.3, "Si": 0.0, "Hf": 0.03, "Nb": 0.67, "Ge": 0.0}, "threshold_shift_V": -0.353, "largest_force_left_eV_per_angstrom": 0.651, "dopants": {"Ge": {"effective_coordination_number": 3.98, "oxygen_bond_angstrom": 1.74, "share_of_its_oxygens_on_Si": 0.67, "share_of_its_oxygens_on_Hf": 0.2}, "Nb": {"effective_coordination_number": 4.09, "oxygen_bond_angstrom": 1.886, "share_of_its_oxygens_on_Si": 0.13, "share_of_its_oxygens_on_Hf": 0.47}}, "Si_O_Si_bridges": 41, "oxygens_on_one_Si": 14, "O_O_bonds": 0}, "structure_from_the_learned_potentials": {"cell_angstrom": [10.5, 10.5, 30.0], "elements": "O O O O O Si O Si O O O O Si O Si O Si O Si O O O O Si O Si Si Si O Si O O O Si O Si Si O Si Si O O Si O O Si O Si O O O O O O O Si Si O O O O Si O O O O O O Si O O Si O O O O Hf O Hf Hf Hf Hf O O O O O O O Hf O O O O O O Hf O Hf Hf O O O O O O Hf O O O O Hf O Hf O O O Hf O Hf O O O O Hf O O O O O Hf Hf Hf O O Hf Hf O O Hf O Hf Hf Hf O O O O O Nb Nb O Nb O O O O Ge Nb O O O Ge O O Ge O O O Ge", "tags": "11101000101010011001111111101001000111111101001000110011101000000100001011211122222121222121112122121111212211212121222222112212221211111211211211111111111111111111111111", "positions_angstrom": [[3.538, 2.23, 9.812], [2.437, 7.738, 10.161], [5.521, 6.494, 11.37], [7.817, 4.798, 8.257], [8.872, 4.179, 12.773], [1.522, 1.25, 6.506], [5.402, 3.393, 8.0], [4.64, 0.647, 6.638], [2.027, 9.224, 16.944], [2.52, 8.545, 5.686], [4.202, 4.714, 10.044], [1.077, 5.396, 6.987], [4.212, 0.773, 9.594], [9.558, 6.74, 8.218], [8.636, 4.002, 7.101], [9.678, 0.964, 9.827], [2.555, 8.125, 11.729], [3.071, 0.876, 6.392], [10.462, 2.067, 8.86], [6.52, 8.799, 11.549], [1.314, 9.126, 12.118], [7.532, 6.934, 9.752], [5.236, 0.419, 10.769], [9.196, 5.592, 12.082], [2.28, 1.026, 11.515], [1.489, 0.167, 12.602], [5.284, 9.77, 11.901], [1.106, 8.886, 6.404], [8.022, 6.7, 12.268], [4.436, 5.568, 6.005], [0.708, 10.421, 5.944], [0.845, 2.863, 9.992], [4.964, 9.688, 6.004], [10.241, 6.297, 6.799], [1.336, 2.779, 5.901], [4.76, 3.99, 17.338], [5.159, 4.935, 11.331], [8.08, 1.809, 11.612], [3.261, 3.702, 13.236], [9.29, 0.785, 11.42], [2.588, 6.812, 12.64], [9.425, 5.285, 10.482], [2.011, 4.146, 6.533], [8.824, 9.851, 12.064], [1.316, 8.785, 8.03], [4.153, 4.334, 8.485], [2.392, 3.533, 11.881], [5.995, 3.208, 6.476], [0.04, 7.7, 6.021], [4.352, 5.691, 7.626], [10.43, 9.515, 15.096], [4.185, 2.88, 18.416], [7.597, 3.036, 6.37], [9.241, 5.176, 6.132], [3.005, 10.212, 9.515], [2.211, 2.444, 10.739], [6.922, 7.271, 11.213], [9.753, 3.099, 7.842], [4.438, 0.202, 15.849], [5.626, 4.54, 5.611], [3.855, 8.33, 7.925], [4.02, 8.399, 6.295], [4.667, 7.1, 5.559], [5.421, 1.825, 5.872], [1.115, 1.322, 8.051], [6.493, 4.008, 11.195], [2.792, 3.655, 7.886], [5.012, 0.698, 8.222], [2.661, 8.774, 8.948], [3.067, 4.83, 5.491], [4.504, 4.602, 12.762], [8.626, 5.834, 9.187], [10.474, 6.215, 12.819], [0.133, 0.105, 18.417], [2.222, 2.039, 24.508], [4.357, 10.441, 18.658], [2.041, 6.883, 19.246], [7.542, 5.675, 18.887], [7.471, 8.436, 24.08], [2.22, 5.85, 22.985], [0.471, 8.437, 24.083], [0.471, 3.186, 24.083], [7.472, 6.963, 22.692], [2.44, 5.813, 17.679], [0.47, 9.688, 22.498], [0.028, 0.938, 12.575], [0.472, 1.715, 22.693], [5.722, 7.291, 24.507], [0.472, 4.438, 22.5], [5.87, 6.981, 19.07], [9.219, 9.73, 24.454], [2.212, 0.291, 20.828], [8.362, 1.027, 14.519], [9.392, 7.549, 16.959], [9.22, 2.039, 24.506], [0.386, 5.594, 19.133], [3.972, 8.436, 24.084], [7.47, 1.714, 22.692], [3.898, 9.463, 20.398], [5.72, 5.85, 22.985], [7.681, 8.136, 18.828], [2.304, 3.127, 20.383], [5.721, 5.646, 20.808], [6.06, 3.187, 16.769], [2.221, 7.29, 24.509], [9.896, 2.801, 19.731], [5.72, 0.601, 22.982], [9.221, 7.289, 24.508], [3.895, 7.852, 18.832], [0.441, 8.143, 18.778], [3.969, 4.436, 22.502], [0.53, 9.675, 20.39], [7.47, 9.687, 22.497], [5.65, 1.55, 19.255], [3.969, 9.686, 22.499], [2.446, 5.652, 20.782], [2.218, 9.731, 24.457], [2.22, 0.601, 22.983], [0.471, 6.964, 22.694], [9.221, 0.601, 22.982], [5.721, 2.04, 24.507], [5.72, 4.482, 24.459], [5.631, 0.365, 20.896], [7.369, 2.746, 19.122], [7.471, 3.186, 24.083], [3.971, 1.714, 22.694], [7.667, 8.686, 14.768], [3.97, 6.963, 22.696], [7.469, 4.437, 22.5], [2.218, 4.481, 24.46], [7.303, 4.306, 20.378], [9.221, 5.85, 22.984], [7.556, 9.479, 20.429], [5.355, 0.052, 13.319], [5.543, 3.036, 20.706], [4.076, 9.123, 16.984], [3.956, 4.161, 20.292], [9.22, 4.479, 24.456], [4.922, 5.179, 18.475], [8.959, 1.477, 18.609], [5.721, 9.732, 24.456], [0.611, 4.089, 20.442], [9.251, 6.788, 19.314], [3.971, 3.186, 24.084], [2.181, 4.501, 14.145], [2.15, 8.364, 20.648], [1.443, 6.61, 15.312], [9.103, 5.389, 20.888], [3.921, 8.928, 11.955], [8.901, 9.952, 14.017], [7.773, 8.484, 16.676], [9.224, 0.323, 20.768], [0.212, 9.23, 17.036], [5.763, 8.359, 20.533], [6.721, 2.944, 13.936], [8.648, 10.042, 16.954], [9.296, 8.252, 20.708], [2.989, 6.08, 16.086], [7.636, 3.132, 15.671], [4.034, 4.609, 16.022], [3.816, 2.401, 13.982], [3.908, 7.513, 15.801], [4.011, 0.7, 14.262], [8.911, 2.303, 16.839], [5.952, 8.138, 17.172], [7.46, 3.207, 12.415], [8.184, 4.754, 15.63], [7.259, 0.295, 18.904], [2.354, 0.142, 13.967], [1.437, 6.03, 13.685]]}, "structure_after_r2SCAN": {"cell_angstrom": [10.5, 10.5, 30.0], "elements": "O O O O O Si O Si O O O O Si O Si O Si O Si O O O O Si O Si Si Si O Si O O O Si O Si Si O Si Si O O Si O O Si O Si O O O O O O O Si Si O O O O Si O O O O O O Si O O Si O O O O Hf O Hf Hf Hf Hf O O O O O O O Hf O O O O O O Hf O Hf Hf O O O O O O Hf O O O O Hf O Hf O O O Hf O Hf O O O O Hf O O O O O Hf Hf Hf O O Hf Hf O O Hf O Hf Hf Hf O O O O O Nb Nb O Nb O O O O Ge Nb O O O Ge O O Ge O O O Ge", "tags": "11101000101010011001111111101001000111111101001000110011101000000100001011211122222121222121112122121111212211212121222222112212221211111211211211111111111111111111111111", "positions_angstrom": [[3.532, 2.234, 9.8], [2.42, 7.778, 10.193], [5.542, 6.548, 11.344], [7.817, 4.798, 8.257], [8.914, 4.341, 12.932], [1.522, 1.25, 6.506], [5.402, 3.393, 8.0], [4.64, 0.647, 6.638], [1.496, 10.316, 17.365], [2.52, 8.545, 5.686], [4.266, 4.71, 10.045], [1.077, 5.396, 6.987], [4.217, 0.78, 9.599], [9.558, 6.74, 8.218], [8.636, 4.002, 7.101], [9.628, 1.068, 9.911], [2.547, 8.204, 11.755], [3.071, 0.876, 6.392], [10.462, 2.067, 8.86], [6.494, 8.846, 11.618], [1.301, 9.192, 12.168], [7.564, 6.981, 9.757], [5.245, 0.468, 10.792], [9.21, 5.649, 12.046], [2.234, 1.069, 11.509], [1.453, 0.244, 12.628], [5.265, 9.843, 11.954], [1.106, 8.886, 6.404], [8.061, 6.782, 12.258], [4.436, 5.568, 6.005], [0.708, 10.421, 5.944], [0.861, 2.9, 9.941], [4.964, 9.688, 6.004], [10.241, 6.297, 6.799], [1.336, 2.779, 5.901], [4.159, 5.053, 17.629], [5.156, 4.997, 11.372], [8.08, 1.99, 11.778], [3.174, 3.822, 13.186], [9.238, 0.908, 11.524], [2.668, 6.918, 12.697], [9.332, 5.191, 10.476], [2.011, 4.146, 6.533], [8.738, 9.969, 12.141], [1.316, 8.785, 8.03], [4.153, 4.334, 8.485], [2.377, 3.607, 11.804], [5.995, 3.208, 6.476], [0.04, 7.7, 6.021], [4.352, 5.691, 7.626], [10.092, 9.864, 15.487], [3.818, 3.77, 18.585], [7.597, 3.036, 6.37], [9.241, 5.176, 6.132], [3.014, 10.214, 9.514], [2.204, 2.469, 10.712], [6.936, 7.336, 11.215], [9.753, 3.099, 7.842], [4.298, 0.737, 15.969], [5.626, 4.54, 5.611], [3.855, 8.33, 7.925], [4.02, 8.399, 6.295], [4.667, 7.1, 5.559], [5.421, 1.825, 5.872], [1.115, 1.322, 8.051], [6.484, 4.062, 11.413], [2.792, 3.655, 7.886], [5.012, 0.698, 8.222], [2.661, 8.774, 8.948], [3.067, 4.83, 5.491], [4.4, 4.769, 12.772], [8.626, 5.834, 9.187], [10.607, 6.275, 12.494], [-0.535, 1.053, 18.748], [1.663, 2.957, 24.833], [3.854, 11.346, 18.946], [1.509, 7.828, 19.58], [6.958, 6.56, 19.212], [6.913, 9.354, 24.406], [1.661, 6.768, 23.311], [-0.088, 9.355, 24.408], [-0.087, 4.104, 24.408], [6.913, 7.881, 23.018], [1.455, 7.356, 17.682], [-0.088, 10.606, 22.824], [0.005, 1.01, 12.636], [-0.087, 2.633, 23.018], [5.163, 8.209, 24.832], [-0.087, 5.356, 22.825], [5.29, 7.889, 19.451], [8.66, 10.648, 24.779], [1.656, 1.237, 21.144], [8.208, 1.157, 14.364], [8.836, 8.282, 17.461], [8.661, 2.957, 24.832], [-0.142, 6.531, 19.498], [3.413, 9.354, 24.409], [6.911, 2.632, 23.018], [3.345, 10.401, 20.707], [5.162, 6.768, 23.31], [7.079, 9.036, 19.186], [1.722, 4.082, 20.488], [5.194, 6.532, 21.129], [5.584, 4.786, 16.897], [1.662, 8.208, 24.834], [9.108, 3.876, 20.141], [5.161, 1.519, 23.308], [8.662, 8.207, 24.833], [3.36, 8.794, 19.186], [-0.108, 9.101, 19.165], [3.41, 5.354, 22.827], [-0.043, 10.638, 20.705], [6.912, 10.605, 22.822], [5.104, 2.446, 19.559], [3.41, 10.604, 22.825], [1.906, 6.558, 21.124], [1.66, 10.649, 24.782], [1.661, 1.519, 23.309], [-0.088, 7.882, 23.019], [8.662, 1.519, 23.307], [5.162, 2.958, 24.833], [5.161, 5.4, 24.784], [5.084, 1.279, 21.217], [6.724, 3.699, 19.29], [6.912, 4.104, 24.408], [3.412, 2.632, 23.019], [7.356, 9.046, 15.066], [3.412, 7.881, 23.022], [6.91, 5.355, 22.825], [1.659, 5.399, 24.785], [6.811, 5.172, 20.676], [8.662, 6.768, 23.309], [6.996, 10.404, 20.748], [5.282, 0.139, 13.384], [5.003, 3.94, 21.013], [3.55, 9.965, 17.281], [3.41, 5.072, 20.653], [8.662, 5.397, 24.782], [4.051, 6.198, 18.861], [8.379, 2.451, 18.93], [5.163, 10.65, 24.781], [0.036, 5.032, 20.771], [8.688, 7.733, 19.64], [3.412, 4.104, 24.409], [2.044, 4.544, 14.091], [1.591, 9.307, 20.963], [1.04, 6.934, 15.026], [8.538, 6.357, 21.22], [3.895, 9.031, 11.964], [8.712, 10.056, 14.117], [7.255, 9.186, 16.956], [8.654, 1.288, 21.107], [-0.318, 10.068, 17.402], [5.2, 9.281, 20.893], [6.754, 3.422, 14.256], [8.124, 10.767, 17.12], [8.735, 9.214, 21.034], [2.316, 7.103, 16.235], [7.181, 4.264, 15.952], [3.173, 5.568, 16.453], [3.816, 2.55, 13.905], [3.267, 8.508, 15.944], [3.945, 0.863, 14.288], [8.263, 3.19, 17.094], [5.401, 8.889, 17.458], [7.492, 3.358, 12.668], [8.024, 5.718, 15.708], [6.754, 1.217, 19.204], [2.304, 0.277, 14.001], [1.423, 6.082, 13.574]]}, "run_times": ["melt and quench of 2 cells with the learned potential PET-MAD, 64 runs (170 atoms): 2,487 to 5,472 s each on 4 vCPUs (AMD EPYC, Intel Xeon).", "r²SCAN relaxation, 128 runs (170 atoms): 121 to 1,749 s each on 16 vCPUs (AMD EPYC, Intel Xeon).", "HSE06 single point, 4 runs (170 atoms): 461 to 986 s each on 16 vCPUs (AMD EPYC, Intel Xeon)."]}